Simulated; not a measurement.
{"formula": "La2PtP2", "space_group": "P6_3/mmc", "property": "orbital make-up of the electronic states", "method": {"name": "r²SCAN, with Löwdin's projections of the states", "program": "our DFT code", "known_error": "In our tests on 61 crystals, our DFT code and VASP agreed within 0.05 eV on a centre and 1 point on a share nine times in ten, but another choice of orbitals often changes a share by 10 to 60% of itself, and typically moves a centre by 0.1 eV, or by 0.3 for an early metal's d and 0.7 for a metal's p."}, "notes": ["Our DFT code projects the states on free atoms' orbitals, made orthogonal by Löwdin's method, and our own script averages over energy, so counts and shares are approximate.", "A shell's centre is the mean energy of the middle 80% of its filled states, over all its element's atoms, and its marks are the means around their 10% and 90% points. Its count includes its share of the bonds, so a formally empty shell has one too.", "Energies are from the Fermi level, and states are counted down to −12 eV, or −17 for La 5d and P 3p. A shell may have gaps between its marks, so its centre is a mean and needn't be a level. Weight in a distant band can pull a mark far out, and the centre too.", "Densities of states are of both spins, and are converged to about 5%, except beside narrow peaks and in dips. Those at the Fermi level are averaged over about 0.1 eV, so beside a steep edge they take in its tail.", "The rest of the states lies in shells that aren't named, such as most elements' outer s, or in no orbital, as between the atoms. Most metals' empty p shells aren't projected on, so their neighbours' counts and shares take in part of that weight.", "The d shell of La is wide enough to take in part of the neighbours' states, so its weight in the filled states and at the Fermi level can be too high.", "The f shell of La is empty in the free atom, so its count is mixed in from other states, and its weight in the filled states and at the Fermi level depends much on the projection.", "These states are calculated without spin–orbit coupling, which would split Pt 5d."], "values": {"filled_shells": {"La 5d": {"electrons_per_atom": 1.9, "centre_eV": -3.01, "lower_mark_eV": null, "upper_mark_eV": -1.0}, "La 4f": {"electrons_per_atom": 0.2, "centre_eV": -2.04, "lower_mark_eV": -5.4, "upper_mark_eV": -0.8}, "Pt 5d": {"electrons_per_atom": 8.9, "centre_eV": -3.63, "lower_mark_eV": -5.4, "upper_mark_eV": -1.5}, "P 3p": {"electrons_per_atom": 3.8, "centre_eV": -2.72, "lower_mark_eV": -5.7, "upper_mark_eV": -1.2}}, "states_at_the_fermi_level_per_eV_per_atom": 0.22, "mean_states_per_eV_per_atom_in_ranges_from_the_fermi_level": {"−1.5 to 0 eV": 0.49, "−0.3 to 0 eV": 0.17, "0 to 0.3 eV": 0.31, "0 to 1.5 eV": 0.45}, "shares_at_the_fermi_level_percent": {"La 5d": 61, "P 3p": 15, "Pt 5d": 11, "La 4f": 5, "the rest": 8}, "states_at_the_fermi_level_per_eV_per_atom_of_its_element": {"La 5d": 0.34, "La 4f": 0.026, "Pt 5d": 0.12, "P 3p": 0.085}}, "structure": {"cell": {"a": 4.24, "c": 15.309}, "sites": [["La", "4f", "1/3", "2/3", 0.6159], ["Pt", "2b", 0, 0, 0.25], ["P", "2a", 0, 0, 0], ["P", "2c", "1/3", "2/3", 0.25]], "relaxed_in": "r²SCAN", "starting_structure": "a calculated one, made by putting other elements into a structure from the Materials Project or the Crystallography Open Database and relaxing it with the learned potential PET-OMat"}, "ground_state": {"method": "r²SCAN", "program": "our DFT code", "energy_above_hull_meV_per_atom": 7, "magnetic_order": "none"}, "notes_on_the_results": {"notes": ["Part of La 5d lies far down, among the s bands, which pull its lower mark down to −8.6 eV, so that isn't given as a value.", "Within 1.5 eV of the Fermi level the density of states, per eV and atom and averaged over about 0.1 eV, is highest (1.17) at −1.40 eV. It stays above half of that from −2.83 to −0.93 eV, which reaches beyond those 1.5 eV. Within 1.5 eV of the Fermi level it is lowest (0.13) at −0.40 eV."]}, "run_times": {"this_property": ["Our DFT code, r²SCAN single point with density of states (10 atoms, 300 k-points, 1,620-point k-mesh for the density of states): 14 s on 16 vCPUs (AMD EPYC)."]}}